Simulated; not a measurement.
{"series": "Core levels after a step on amorphous SiO₂ with 4.1 OH per nm²: Si(OEt)₄ loses one OEt after another, the first as it arrives from the gas", "what_changes": "the number of ligands already lost", "about": "These values are gathered from the members' own records, and the series may have further members that aren't given here. A pair of members is compared in the methods that have both. The methods disagree on it if two put it in opposite orders, each by more than any stated margin, and it's otherwise too close to tell if one is within that margin. Signs are counted likewise. A percentage is null where the mean size is within the margin. Agreement between methods doesn't show that they're right.", "quantities": [{"quantity": "Si 2p3/2 binding energy from the clean face's vacuum level, in eV", "methods_and_checks": ["Plane-wave PAW DFT in VASP 6.6.1, as the difference of total energies with and without a core hole, corrected on a surface for the hole's periodic images. Each functional takes the same structure, which r²SCAN+rVV10 in our DFT code relaxed, mostly from a learned potential's proposal. Each element's binding energies are tied to one measured line, so the functionals' agreement on their size shows little, and it's their changes between members that test them. The runs have a frozen core, and on our test molecules r²SCAN's 2p shifts of Al, Si, P and S were on average 6 to 7% larger than all-electron PySCF's, by up to 0.6 eV, and some metals' were off by as large a share or more. A small shift whose initial- and final-state parts nearly cancel can be off by a larger one. A member with unlike atoms of an element gives the sort that its note names. Unless the quantity names an element, that atom can be of another element from one member to the next, as the one that binds comes first. Outside metals each face has its own zero, its vacuum level, so a change of binding energy between faces includes that of their potentials, and spectra wouldn't show it as it stands. Members can differ in their site and coverage, and their own records have the known errors."], "members": [{"member": "0", "note": "2p3/2 of Si in C6H15O3Si, bonded to 3 O, and to O of the surface; its sort is unchecked against measurements", "r²SCAN": 108.06, "HSE06": 108.11, "PBEsol": 107.86}, {"member": "1", "note": "2p3/2 of Si in C4H10O2Si, bonded to 2 O, and to 2 O of the surface; its sort is unchecked against measurements", "r²SCAN": 108.6, "HSE06": 108.65, "PBEsol": 108.38}, {"member": "2", "note": "2p3/2 of Si in C2H5OSi, bonded to O, and to 3 O of the surface; its sort is unchecked against measurements", "r²SCAN": 108.78, "HSE06": 108.84, "PBEsol": 108.54}], "agreement": {"margin": 0.1, "all methods": {"on_each_member's_sign": {"agree": 3, "disagree": 0}, "on_each_pair's_order": {"agree": 3, "disagree": 0}}, "HSE06 against r²SCAN": {"on_each_member's_sign": {"agree": 3, "disagree": 0}, "on_each_pair's_order": {"agree": 3, "disagree": 0}, "mean_difference": 0.0533, "mean_absolute_difference_as_percent_of_the_mean_size": 0.0, "mean_absolute_difference_in_changes_between_members_as_percent_of_their_mean_size": 1.4}, "PBEsol against r²SCAN": {"on_each_member's_sign": {"agree": 3, "disagree": 0}, "on_each_pair's_order": {"agree": 3, "disagree": 0}, "mean_difference": -0.22, "mean_absolute_difference_as_percent_of_the_mean_size": 0.2, "mean_absolute_difference_in_changes_between_members_as_percent_of_their_mean_size": 5.6}}}, {"quantity": "O 1s binding energy from the clean face's vacuum level, in eV", "methods_and_checks": ["Plane-wave PAW DFT in VASP 6.6.1, as the difference of total energies with and without a core hole, corrected on a surface for the hole's periodic images. Each functional takes the same structure, which r²SCAN+rVV10 in our DFT code relaxed, mostly from a learned potential's proposal. Each element's binding energies are tied to one measured line, so the functionals' agreement on their size shows little, and it's their changes between members that test them. The runs have a frozen core, and on our test molecules r²SCAN's 2p shifts of Al, Si, P and S were on average 6 to 7% larger than all-electron PySCF's, by up to 0.6 eV, and some metals' were off by as large a share or more. A small shift whose initial- and final-state parts nearly cancel can be off by a larger one. A member with unlike atoms of an element gives the sort that its note names. Unless the quantity names an element, that atom can be of another element from one member to the next, as the one that binds comes first. Outside metals each face has its own zero, its vacuum level, so a change of binding energy between faces includes that of their potentials, and spectra wouldn't show it as it stands. Members can differ in their site and coverage, and their own records have the known errors."], "members": [{"member": "0", "note": "1s of O in C6H15O3Si, bonded to C and Si; the mean of 2 at 537.75 and 1 at 538.16 in r²SCAN; its sort is unchecked against measurements", "r²SCAN": 537.89, "HSE06": 537.87, "PBEsol": 537.95}, {"member": "1", "note": "1s of O in C4H10O2Si, bonded to C and Si; its sort is unchecked against measurements", "r²SCAN": 538.09, "HSE06": 538.09, "PBEsol": 538.15}, {"member": "2", "note": "1s of O in C2H5OSi, bonded to C and Si; its sort is unchecked against measurements", "r²SCAN": 537.81, "HSE06": 537.81, "PBEsol": 537.87}], "agreement": {"margin": 0.1, "all methods": {"on_each_member's_sign": {"agree": 3, "disagree": 0}, "on_each_pair's_order": {"agree": 2, "disagree": 0, "too_close_to_tell": 1}}, "HSE06 against r²SCAN": {"on_each_member's_sign": {"agree": 3, "disagree": 0}, "on_each_pair's_order": {"agree": 2, "disagree": 0, "too_close_to_tell": 1}, "mean_difference": -0.00667, "mean_absolute_difference_as_percent_of_the_mean_size": 0.0, "mean_absolute_difference_in_changes_between_members_as_percent_of_their_mean_size": 7.1}, "PBEsol against r²SCAN": {"on_each_member's_sign": {"agree": 3, "disagree": 0}, "on_each_pair's_order": {"agree": 2, "disagree": 0, "too_close_to_tell": 1}, "mean_difference": 0.06, "mean_absolute_difference_as_percent_of_the_mean_size": 0.0, "mean_absolute_difference_in_changes_between_members_as_percent_of_their_mean_size": 0.0}}}, {"quantity": "C 1s binding energy from the clean face's vacuum level, in eV", "methods_and_checks": ["Plane-wave PAW DFT in VASP 6.6.1, as the difference of total energies with and without a core hole, corrected on a surface for the hole's periodic images. Each functional takes the same structure, which r²SCAN+rVV10 in our DFT code relaxed, mostly from a learned potential's proposal. Each element's binding energies are tied to one measured line, so the functionals' agreement on their size shows little, and it's their changes between members that test them. The runs have a frozen core, and on our test molecules r²SCAN's 2p shifts of Al, Si, P and S were on average 6 to 7% larger than all-electron PySCF's, by up to 0.6 eV, and some metals' were off by as large a share or more. A small shift whose initial- and final-state parts nearly cancel can be off by a larger one. A member with unlike atoms of an element gives the sort that its note names. Unless the quantity names an element, that atom can be of another element from one member to the next, as the one that binds comes first. Outside metals each face has its own zero, its vacuum level, so a change of binding energy between faces includes that of their potentials, and spectra wouldn't show it as it stands. Members can differ in their site and coverage, and their own records have the known errors."], "members": [{"member": "0", "note": "1s of C in C6H15O3Si, bonded to 2 H, O and C; its sort is unchecked against measurements", "r²SCAN": 292.04, "HSE06": 292.09, "PBEsol": 291.98}, {"member": "1", "note": "1s of C in C4H10O2Si, bonded to 2 H, O and C; its sort is unchecked against measurements", "r²SCAN": 292.22, "HSE06": 292.27, "PBEsol": 292.17}, {"member": "2", "note": "1s of C in C2H5OSi, bonded to 2 H, O and C; its sort is unchecked against measurements", "r²SCAN": 292.0, "HSE06": 292.06, "PBEsol": 291.95}], "agreement": {"margin": 0.1, "all methods": {"on_each_member's_sign": {"agree": 3, "disagree": 0}, "on_each_pair's_order": {"agree": 2, "disagree": 0, "too_close_to_tell": 1}}, "HSE06 against r²SCAN": {"on_each_member's_sign": {"agree": 3, "disagree": 0}, "on_each_pair's_order": {"agree": 2, "disagree": 0, "too_close_to_tell": 1}, "mean_difference": 0.0533, "mean_absolute_difference_as_percent_of_the_mean_size": 0.0, "mean_absolute_difference_in_changes_between_members_as_percent_of_their_mean_size": 4.5}, "PBEsol against r²SCAN": {"on_each_member's_sign": {"agree": 3, "disagree": 0}, "on_each_pair's_order": {"agree": 2, "disagree": 0, "too_close_to_tell": 1}, "mean_difference": -0.0533, "mean_absolute_difference_as_percent_of_the_mean_size": 0.0, "mean_absolute_difference_in_changes_between_members_as_percent_of_their_mean_size": 4.5}}}, {"quantity": "shift from the substrate's own line, of a surface atom that the species has changed, in eV", "methods_and_checks": ["Plane-wave PAW DFT in VASP 6.6.1, as the difference of total energies with and without a core hole, corrected on a surface for the hole's periodic images. Each functional takes the same structure, which r²SCAN+rVV10 in our DFT code relaxed, mostly from a learned potential's proposal. Each element's binding energies are tied to one measured line, so the functionals' agreement on their size shows little, and it's their changes between members that test them. The runs have a frozen core, and on our test molecules r²SCAN's 2p shifts of Al, Si, P and S were on average 6 to 7% larger than all-electron PySCF's, by up to 0.6 eV, and some metals' were off by as large a share or more. A small shift whose initial- and final-state parts nearly cancel can be off by a larger one. A member with unlike atoms of an element gives the sort that its note names. Unless the quantity names an element, that atom can be of another element from one member to the next, as the one that binds comes first. Outside metals each face has its own zero, its vacuum level, so a change of binding energy between faces includes that of their potentials, and spectra wouldn't show it as it stands. Members can differ in their site and coverage, and their own records have the known errors."], "members": [{"member": "0", "note": "1s of surface O bonded to Si, and to Si of the species; its sort is unchecked against measurements", "r²SCAN": -0.27, "HSE06": -0.26, "PBEsol": -0.24}, {"member": "1", "note": "1s of surface O bonded to Si, and to Si of the species; its sort is unchecked against measurements", "r²SCAN": 0.06, "HSE06": 0.09, "PBEsol": 0.09}, {"member": "2", "note": "1s of surface O bonded to Si, and to Si of the species; its sort is unchecked against measurements", "r²SCAN": -0.02, "HSE06": 0.01, "PBEsol": 0.0}], "agreement": {"margin": 0.1, "all methods": {"on_each_member's_sign": {"agree": 1, "disagree": 0, "too_close_to_tell": 2}, "on_each_pair's_order": {"agree": 2, "disagree": 0, "too_close_to_tell": 1}}, "HSE06 against r²SCAN": {"on_each_member's_sign": {"agree": 1, "disagree": 0, "too_close_to_tell": 2}, "on_each_pair's_order": {"agree": 2, "disagree": 0, "too_close_to_tell": 1}, "mean_difference": 0.0233, "mean_absolute_difference_as_percent_of_the_mean_size": 20.0, "mean_absolute_difference_in_changes_between_members_as_percent_of_their_mean_size": 6.1}, "PBEsol against r²SCAN": {"on_each_member's_sign": {"agree": 1, "disagree": 0, "too_close_to_tell": 2}, "on_each_pair's_order": {"agree": 2, "disagree": 0, "too_close_to_tell": 1}, "mean_difference": 0.0267, "mean_absolute_difference_as_percent_of_the_mean_size": 22.9, "mean_absolute_difference_in_changes_between_members_as_percent_of_their_mean_size": 3.0}}}]}